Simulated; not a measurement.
{"formula": "Ta4Nb4V", "space_group": "I4/mmm", "property": "magnetic ground state among collinear orders", "method": {"name": "r²SCAN", "program": "dft", "known_error": "On metals of V to Ni other than oxides and halides in our tests, it told rightly whether a magnet has a net moment or is an antiferromagnet in 82 of 96, made strong magnets' net moments 14% too large on average, and gave moments to 13 of 22 that have no magnetic order. Its competing phases and elements may have used any of our builds. Put on one zero, their energies agreed within 0.13 meV per atom in nine of ten, but about one magnetic run in fifty ended in another state."}, "notes": ["The moments are spins alone, and a site's is that within a sphere whose radius is about 0.4 of its atom's shortest bond.", "The values with spin–orbit coupling rest on a further run, with no atom moved and the spins started along c. All the others leave it out.", "Plain r²SCAN's moments in the antiferromagnetic metals that we tested were about right where the measured ones are large, but 1 to 2 μB too high where those are about 2 μB or less. Plain r²SCAN also gives moments, small or large, to many metals that have no magnetic order."], "caution": "Some of these results are doubtful; see the notes after them.", "values": {"magnetic_order": "antiferromagnetic", "kind_of_order_is_decided_in_this_method": true, "net_moment_μB_per_formula_unit": 0.0, "site_moments_μB": {"Nb": [0.07, -0.07, 0.05, -0.05], "V": [1.65, -1.65]}, "with_spin_orbit": {"sizes_of_spin_moments_μB": {"V": 1.64}}, "without_it_on_the_same_k_points": {"sizes_of_spin_moments_μB": {"V": 1.65}}, "list_of_orders": [{"order": "the ground state's order (spins opposed in all of the V–V pairs at 3.27 Å and half at 7.15 Å)", "energy_meV_per_magnetic_atom": -70}, {"order": "spins opposed in half of the V–V pairs at 3.27 Å and 3/4 at 7.15 Å", "energy_meV_per_magnetic_atom": -51}, {"order": "spins opposed in half of the V–V pairs at 3.27 Å and 1/4 at 7.15 Å", "energy_meV_per_magnetic_atom": -42}, {"order": "spins opposed in none of the V–V pairs at 3.27 Å and all at 7.15 Å (1.2 μB on V)", "energy_meV_per_magnetic_atom": -3.9}, {"order": "parallel spins (1.2 μB on V)", "energy_meV_per_magnetic_atom": 0}]}, "structure": {"cell": {"a": 9.828, "c": 3.292}, "sites": [["Ta", "8h", 0.3369, 0.3369, 0], ["Nb", "8i", 0.3313, 0, 0], ["V", "2a", 0, 0, 0]], "relaxed_in": "r²SCAN", "starting_structure": "a calculated one from the Alexandria database"}, "ground_state": {"method": "r²SCAN", "program": "dft", "energy_above_hull_meV_per_atom": 28}, "notes_on_the_results": {"notes": ["By their coarse meshes of k-points, the list's energies can be several meV off.", "Spins are opposed in all of the V–V pairs at 3.29 Å. The spins form alternating (101) layers, 3.1 Å apart.", "This is the lowest state found from seven collinear starts. The list's distances and energies, per V, are from rougher runs with fewer k-points, on the structure relaxed from parallel spins. With the two compared states relaxed and with the full k-points, this state lies 67 meV per V below parallel spins. The list leaves out further states, from +6.3 up."]}}